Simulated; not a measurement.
{"formula": "Rb2PtSe2", "space_group": "Immm", "property": "electric field gradients and quadrupole couplings", "method": {"name": "r²SCAN+rVV10", "program": "dft", "known_error": "In our tests on 74 crystals, 83 quadrupole couplings of various elements lay typically 10% from the measured ones, and within 25% four times in five, though small ones can be far off."}, "notes": ["The gradients are for atoms at rest. Vzz is the tensor's principal value of largest size. A coupling is the size of eQVzz/h, for the isotope's tabulated quadrupole moment Q (Stone, IAEA, INDC(NDS)-0833, 2021).", "Spin–orbit coupling is left out, which can move the gradients at and beside Pt. In our tests it moved some heavy elements' by next to nothing, and Bi's in Bi₂Se₃ by over half.", "The remaining notes are on the crystal's structure and ground state.", "The gap in r²SCAN+rVV10 is typically 20 to 30% too narrow, by our tests."], "caution": "The crystal's structure or ground state is in some doubt; see the notes after the results.", "structure": {"cell": {"a": 3.78, "b": 7.55, "c": 10.059}, "sites": [["Rb", "4i", 0, 0, 0.3031], ["Pt", "2b", 0, 0.5, 0.5], ["Se", "4g", 0, 0.215, 0]], "relaxed_in": "r²SCAN+rVV10", "starting_structure": "a calculated one from the Materials Project"}, "values": {"sites": {"Rb": {"Vzz_1e21_V_per_m2": 3.8, "asymmetry": 0.76, "Vzz_axis": "along a (towards a neighbouring Rb)", "isotope": "87Rb", "quadrupole_coupling_size_MHz": 12.3, "highest_NQR_line_MHz": 6.71}, "Pt": {"Vzz_1e21_V_per_m2": null}, "Se": {"Vzz_1e21_V_per_m2": -23.6, "asymmetry": 0.44}}}, "ground_state": {"method": "r²SCAN+rVV10", "program": "dft", "energy_above_hull_meV_per_atom": 0, "magnetic_order": "none"}, "notes_on_the_results": {"notes": ["In 10²¹ V/m², Vzz comes out as −7.34 (asymmetry 0.75) at Pt. That isn't given as a value, since it's what is left of large parts that cancel, on which our codes have disagreed.", "The remaining notes are on the crystal's structure and ground state.", "Learned potentials relaxed some other structures of this formula and put them higher, and DFT didn't calculate them, so one may still be lower."]}, "run_times": {"this_property": ["r²SCAN+rVV10 single point with electric field gradients (5 atoms, 288 k-points): 10 s on 4 vCPUs (AMD EPYC)."]}}